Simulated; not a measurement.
{"what": "the O 1s and Si 2p XPS lines at a defect", "defect": "a dangling bond on Si, backed by two Ge and one Si", "passivant": "OH", "place": "0.6 Å into the Si₀.₇₅Ge₀.₂₅ from interface 4, the lower (001) face of Si₀.₇₅Ge₀.₂₅ under SiO₂", "stack": "HfO₂/SiO₂ on Si₀.₇₅Ge₀.₂₅(001)", "series": ["XPS lines: one dangling bond's passivants (at H116, a dangling bond on Si, backed by two Ge and one Si) in a stack of HfO₂/SiO₂ on Si₀.₇₅Ge₀.₂₅(001), by the passivant", "XPS lines: OH on the dangling bonds in a stack of HfO₂/SiO₂ on Si₀.₇₅Ge₀.₂₅(001)"], "model": "The clean cell has 289 atoms and is 10.9 × 10.9 Å in the plane. It repeats 16 Å of Si₀.₇₅Ge₀.₂₅, 6 Å of amorphous SiO₂, 10 Å of amorphous HfO₂ and 6 Å of amorphous SiO₂, with no vacuum. The cell is a periodic stack of 16 Å of Si₀.₇₅Ge₀.₂₅(001), at Si's r²SCAN lattice in the plane, and 10 Å of amorphous HfO₂, of about 9.5 g/cm³, with 6 Å of amorphous SiO₂ between them on each side. The alloy is ordered, and its outermost plane on each face is all Si. The channel's two faces have 24 Si–O and 4 Si–H bonds, and 2 Si–Si between their own atoms. The film has just enough oxygen to close every shell. The learned potentials NEP89 and PET-MAD melted the film and cooled it over about 160 ps, with restraints that kept the faces' chosen bonds, the layers and a small dipole, and kept it from crystallising. It was chosen from several such quenches for a clean gap and a weak field in the channel, in r²SCAN, as HfO₂/SiO₂ on Si(001), whose elements were then changed. r²SCAN made and undid 12 defects in it, to let it settle, and relaxed its atoms and its period. A real interface has many local structures, and this is only one model.", "method": "XPS binding energies by ΔSCF in VASP 6.6.1, with plane waves to 420 eV and PAW potentials, in the screened hybrid HSE06, the meta-GGA r²SCAN and the GGA PBEsol, each self-consistent. A binding energy is the total energy with one core electron taken from one atom, less the ground state's, with the atoms held. The valence electrons relax about the hole. The hole is spherical and has no spin, and the other core electrons are frozen, so there are no multiplets, spin–orbit splittings, satellites or widths. The structures were relaxed beforehand in our DFT code's HSE06. The runs have the one k-point (¼, ¼, ¼). The electron leaves the cell, and the hole's periodic images are removed by this study's own solution of Komsa and Pasquarello's model, with the layers' calculated optical permittivities. That leaves a lone hole at its nearest interface, with the thick layer on each side going on for ever, and with any layer of under 8.5 Å between them as it is. No layer has free carriers. The defect has the lowest form that a search found near its site, from starts that were built by rule or proposed by learned potentials. It's named as it was built, and its bonds show what it became. Only a few of the added and near atoms have a hole. Most near ones were picked for a bond to an added atom or for the largest change of their potential in our DFT code, so they aren't typical. Each charge has the spin that a search for lower electronic states found in our DFT code, and keeps it with the hole. Of the charges that stayed at the defect, those given are up to three that HSE06 has lowest as the Fermi level crosses the gap of Si₀.₇₅Ge₀.₂₅, with the one at its top, and the neutral one of a bare O vacancy. None under −4 was tried, and those over +4 only for some impurities and added protons. The defect's own images are removed by that model too, with static permittivities, and its cell is lined up with the clean stack at the far atoms. The PAW files are Ge_d_GW, H, Hf_sv_GW, O and Si_GW. VASP's warning from BRMIX comes once, as a charged cell's run starts from neutral atoms' densities, and is harmless there. Where mixing didn't settle, a run went on by direct minimisation, and any error from FEXCP is that first try's.", "known_errors": "Against measurements, this study's HSE06 values (r²SCAN's at metals) were off on average by 0.32 eV (28.4%) in 55 shifts of atoms at interfaces or defects (with the right sign in 50 of the 51 of 0.3 eV or more), 0.33 eV (12.1%) in 16 shifts between layers (with the right sign in 16 of the 16 of 0.3 eV or more) and 0.42 eV (42% of a typical shift of 1 eV) in 38 lines counted from another element's or from a metal's Fermi level. Our marks are 25% with nine right signs in ten for each of the first two groups, and 0.5 eV for the third. By those, the first misses. Without GeO₂'s values, whose miss led us to change Ge's PAW file, the first group was 0.29 eV (26.6%) off, and the first misses. 49 more measured values have no calculated one. A measured peak's assignment to a bonding is itself often inferred, and some were measured on another shell, as Ga's and Ge's 3d. Of the shifts in the first two groups, O's 12 were 0.50 eV (32.1%) off; Si's 36 were 0.20 eV (10.8%) off. As a test of the frozen core, HSE06's shifts between gas molecules were set against all-electron ΔSCF in PySCF: O 1s was, on average over 15 shifts, 0.02 eV (1%) off; Si 2p was, on average over 5 shifts, 0.26 eV (12%) too large. In r²SCAN, a cell of twice the area moved six shifts in three clean stacks by up to 0.04 eV (4% of a shift of 1 eV), and a 4 × 4 mesh of k-points by up to 0.01. A shift between two layers includes this model's interface dipole. Its error can only be judged from the band offsets, which have the functional's own error too. In our DFT code's HSE06 its barrier for holes from amorphous HfO₂ into amorphous SiO₂, as a mean over its interfaces, is 0.54 eV (53%) under the median of 2 laboratories' measurements. Over this study's defects the size checks average 0.02, 0.03 and 0.07 eV at charges 0, ±1 and ±2 (about 9, 3 and 6% of the initial-state changes), though far-reaching forms have none. At ±3 and ±4, where few have one, the correction for the defect's images averages 0.4 eV (25%). No higher charge has one, so those are the least sure. ", "notes": ["A hole and its periodic images can pull an empty level under the filled ones, and the lowest state then has electrons in that level, which sudden photoemission need not put there. Where that happened or was likely, or the run didn't settle, the value is instead that of the state which direct minimisation reaches from the ground state's orbitals, with no empty bands, of which VASP warns. That is so in r²SCAN and PBEsol for O212 in the clean stack, O247 in the clean stack and O142 in the clean stack."], "conventions": "A shift is positive where the binding energy is higher, and counts from a layer's mean line in the clean stack: O 1s from that of the amorphous SiO₂ between interfaces 1 and 2 and Si 2p from that of the Si₀.₇₅Ge₀.₂₅. A mean line is that of the layer's regular inner atoms, with their mean initial state and the mean screening of up to three of them. A shift's initial-state part is that of the core's Kohn–Sham level in the ground state, and its final-state part is the rest, which comes from how the hole is screened. Each binding energy is calculated as a difference from the same line in a gas, and put on an absolute scale by the measured O 1s at 539.9 eV in H₂O (as given in Huang, J. Chem. Theory Comput., 20, 7990, 2024) and Si 2p at 107.3 eV in SiH₄ (as given in Ozaki, arXiv:1607.05544, 2016). A shift uses no measured value. The valence edge of Si₀.₇₅Ge₀.₂₅ is its bulk's, at the layer's middle in the clean stack, in each functional's own bands, and a crystal's includes spin–orbit coupling. Its distance from this cell's last filled level is our DFT code's, with r²SCAN's for PBEsol. A measurement from the Fermi level is higher by that level's height over the edge. An IAO charge is an atom's charge in our DFT code's intrinsic atomic orbitals, in HSE06, without the hole. Atoms keep their numbers in the clean stack. A depth counts from the plane that divides two layers, which an interface's own atoms can lie on either side of. Interface 1 is the upper (001) face of Si₀.₇₅Ge₀.₂₅ under SiO₂. Interface 2 is the first interface of SiO₂ with HfO₂. Interface 3 is the second interface of SiO₂ with HfO₂. Interface 4 is the lower (001) face of Si₀.₇₅Ge₀.₂₅ under SiO₂. Added atoms follow the last. A change is an atom's binding energy with the defect, less its own in the clean stack. Places in Å count from the defect's centre, with z across the layers.", "mean_lines_of_the_clean_stack": [{"line": "Si 2p", "layer": "Si₀.₇₅Ge₀.₂₅", "inner_atoms": 48, "of_which_a_hole_counts_in_the_mean": 1, "shift_eV": "the zero", "Si 2p binding energy from the valence edge of Si₀.₇₅Ge₀.₂₅, eV": {"HSE06": 99.41, "r²SCAN": 99.54, "PBEsol": 99.83}, "standard_deviation_of_their_initial_state_shifts_in_PBEsol_eV": 0.08, "slope_of_the_layer's_initial_state_shifts_along_z_in_PBEsol_eV_per_nm": 0.04, "part of the line that is screening by the other layers, in the continuum model, eV": 0.02}, {"line": "Si 2p", "layer": "amorphous SiO₂ between interfaces 1 and 2", "inner_atoms": 9, "of_which_a_hole_counts_in_the_mean": 3, "shift_eV": {"HSE06": 3.74, "r²SCAN": 3.82, "PBEsol": 3.44}, "Si 2p binding energy from the valence edge of Si₀.₇₅Ge₀.₂₅, eV": {"HSE06": 103.14, "r²SCAN": 103.36, "PBEsol": 103.27}, "standard_deviation_of_their_initial_state_shifts_in_PBEsol_eV": 0.21, "slope_of_the_layer's_initial_state_shifts_along_z_in_PBEsol_eV_per_nm": -0.34, "part of the line that is screening by the other layers, in the continuum model, eV": -0.55}, {"line": "O 1s", "layer": "amorphous SiO₂ between interfaces 1 and 2", "inner_atoms": 14, "of_which_a_hole_counts_in_the_mean": 3, "shift_eV": "the zero", "O 1s binding energy from the valence edge of Si₀.₇₅Ge₀.₂₅, eV": {"HSE06": 532.23, "r²SCAN": 532.53, "PBEsol": 532.67}, "standard_deviation_of_their_initial_state_shifts_in_PBEsol_eV": 0.16, "slope_of_the_layer's_initial_state_shifts_along_z_in_PBEsol_eV_per_nm": -0.34, "part of the line that is screening by the other layers, in the continuum model, eV": -0.55}, {"line": "O 1s", "layer": "amorphous HfO₂", "inner_atoms": 27, "of_which_a_hole_counts_in_the_mean": 3, "shift_eV": {"HSE06": -1.34, "r²SCAN": -1.39, "PBEsol": -1.31}, "O 1s binding energy from the valence edge of Si₀.₇₅Ge₀.₂₅, eV": {"HSE06": 530.89, "r²SCAN": 531.14, "PBEsol": 531.36}, "standard_deviation_of_their_initial_state_shifts_in_PBEsol_eV": 0.23, "slope_of_the_layer's_initial_state_shifts_along_z_in_PBEsol_eV_per_nm": 0.02, "part of the line that is screening by the other layers, in the continuum model, eV": 0.01}, {"line": "Si 2p", "layer": "amorphous SiO₂ between interfaces 3 and 4", "inner_atoms": 8, "of_which_a_hole_counts_in_the_mean": 3, "shift_eV": {"HSE06": 3.93, "r²SCAN": 4.02, "PBEsol": 3.61}, "Si 2p binding energy from the valence edge of Si₀.₇₅Ge₀.₂₅, eV": {"HSE06": 103.34, "r²SCAN": 103.55, "PBEsol": 103.44}, "standard_deviation_of_their_initial_state_shifts_in_PBEsol_eV": 0.53, "slope_of_the_layer's_initial_state_shifts_along_z_in_PBEsol_eV_per_nm": -0.11, "part of the line that is screening by the other layers, in the continuum model, eV": -0.56}, {"line": "O 1s", "layer": "amorphous SiO₂ between interfaces 3 and 4", "inner_atoms": 16, "of_which_a_hole_counts_in_the_mean": 3, "shift_eV": {"HSE06": 0.05, "r²SCAN": 0.04, "PBEsol": 0.03}, "O 1s binding energy from the valence edge of Si₀.₇₅Ge₀.₂₅, eV": {"HSE06": 532.28, "r²SCAN": 532.57, "PBEsol": 532.7}, "standard_deviation_of_their_initial_state_shifts_in_PBEsol_eV": 0.33, "slope_of_the_layer's_initial_state_shifts_along_z_in_PBEsol_eV_per_nm": -0.11, "part of the line that is screening by the other layers, in the continuum model, eV": -0.55}], "the_same_atoms_in_the_clean_stack": [{"atom": "Si6", "place": "0.6 Å into the Si₀.₇₅Ge₀.₂₅ from interface 4", "bonds_angstrom": {"H116": 1.474, "Ge16": 2.358, "Ge9": 2.362, "Si5": 2.405}, "iao_charge": 0.11, "Si 2p shift, eV": {"HSE06": 0.0, "r²SCAN": 0.02, "PBEsol": -0.03}, "parts_of_PBEsol's_shift_eV": {"initial_state": -0.21, "final_state": 0.18}}, {"atom": "O276", "place": "2.8 Å into the amorphous SiO₂ from interface 4", "bonds_angstrom": {"Si131": 1.657, "Si243": 1.665}, "bond_angles_degrees": [165], "iao_charge": -0.89, "O 1s shift, eV": {"HSE06": 0.51, "r²SCAN": 0.5, "PBEsol": 0.47}, "parts_of_PBEsol's_shift_eV": {"initial_state": 0.72, "final_state": -0.25}}], "with_the_defect": [{"charge": "0", "net_spin_moment_mu_B": 0, "Fermi levels at which our DFT code's HSE06 has it lowest of the charges that stayed at the defect, in eV over the valence edge of Si₀.₇₅Ge₀.₂₅ where that layer comes nearest, in a gap of 0.91 eV": [0.0, 0.91], "place": "0.3 Å into the amorphous SiO₂ from interface 4", "new_bonds_angstrom": {"Si6–O290": 1.66, "O290–H291": 0.96}, "atoms_with_a_hole": [{"atom": "O290", "which": "added", "place": "0.8 Å into the amorphous SiO₂ from interface 4", "bonds_angstrom": {"H291": 0.96, "Si6": 1.656}, "bond_angles_degrees": [117], "iao_charge": -0.8, "O 1s shift, eV": {"HSE06": -0.23, "r²SCAN": -0.23, "PBEsol": -0.27}, "parts_of_PBEsol's_shift_eV": {"initial_state": 0.22, "final_state": -0.49}}, {"atom": "Si6", "which": "bonded to the added O", "place": "0.7 Å into the Si₀.₇₅Ge₀.₂₅ from interface 4", "bonds_angstrom": {"O290": 1.656, "Ge16": 2.349, "Ge9": 2.356, "Si5": 2.423}, "iao_charge": 0.56, "Si 2p shift, eV": {"HSE06": 0.79, "r²SCAN": 0.81, "PBEsol": 0.71}, "parts_of_PBEsol's_shift_eV": {"initial_state": 0.42, "final_state": 0.29}, "change_eV": {"HSE06": 0.79, "r²SCAN": 0.79, "PBEsol": 0.74}, "parts_of_PBEsol's_change_eV": {"initial_state": 0.63, "final_state": 0.11}}, {"atom": "O276", "which": "3.0 Å from the defect's centre", "place": "2.7 Å into the amorphous SiO₂ from interface 3", "bonds_angstrom": {"Si243": 1.66, "Si131": 1.661}, "bond_angles_degrees": [162], "iao_charge": -0.89, "O 1s shift, eV": {"HSE06": 0.34, "r²SCAN": 0.34, "PBEsol": 0.3}, "parts_of_PBEsol's_shift_eV": {"initial_state": 0.53, "final_state": -0.23}, "change_eV": {"HSE06": -0.17, "r²SCAN": -0.16, "PBEsol": -0.17}, "parts_of_PBEsol's_change_eV": {"initial_state": -0.2, "final_state": 0.03}}], "near_atoms_angstrom": {"O290": [0.06, -0.12, -0.48], "H291": [0.41, 0.77, -0.53], "Si6": [-0.47, -0.64, 1.01], "Ge16": [-1.33, 1.16, 2.24], "O213": [-1.05, 1.08, -2.47], "Si131": [-0.66, -0.44, -2.86], "Ge9": [1.35, -1.5, 2.24], "O276": [0.88, -1.04, -2.69], "O161": [-1.86, -1.35, -2.31], "Si5": [-2.1, -2.43, 0.94], "O111": [2.05, -2.58, -0.69], "O117": [-2.74, 2.06, -0.62], "Si243": [2.18, -1.94, -2.18], "O113": [3.03, 2.01, -0.66], "O180": [1.12, 3.08, -1.84], "Si257": [-2.19, 2.19, -2.15], "O115": [-2.53, -3.07, -0.51], "Si203": [2.65, 2.58, -2.14], "O157": [2.65, 1.33, -3.15], "Si21": [-2.72, -0.17, 3.6], "Si22": [0.15, -2.97, 3.63]}, "PBEsol's initial-state changes of the near atoms' lines, with no hole, eV": {"Si6 2p": 0.63, "Ge16 2p": -0.01, "O213 1s": -0.1, "Si131 2p": 0.06, "Ge9 2p": -0.03, "O276 1s": -0.2, "O161 1s": -0.04, "Si5 2p": 0.02, "O111 1s": -0.01, "O117 1s": 0.06, "Si243 2p": -0.06, "O113 1s": 0.12, "O180 1s": 0.16, "Si257 2p": 0.0, "O115 1s": 0.01, "Si203 2p": 0.08, "O157 1s": 0.02, "Si21 2p": 0.04, "Si22 2p": 0.03}}], "agreement_of_the_functionals_on_the_changes": {"margin": 0.1, "all methods": {"on_each_atom's_sign": {"agree": 2, "disagree": 0}, "on_each_pair's_order": {"agree": 1, "disagree": 0}}, "r²SCAN against HSE06": {"on_each_atom's_sign": {"agree": 2, "disagree": 0}, "on_each_pair's_order": {"agree": 1, "disagree": 0}, "mean_difference": 0.005, "mean_absolute_difference_as_percent_of_the_mean_size": 1.0, "mean_absolute_difference_in_changes_between_atoms_as_percent_of_their_mean_size": 1.0}, "PBEsol against HSE06": {"on_each_atom's_sign": {"agree": 2, "disagree": 0}, "on_each_pair's_order": {"agree": 1, "disagree": 0}, "mean_difference": -0.025, "mean_absolute_difference_as_percent_of_the_mean_size": 5.2, "mean_absolute_difference_in_changes_between_atoms_as_percent_of_their_mean_size": 5.2}}, "median minutes for one hole on 32 CPUs, with each functional starting from the last one's orbitals": {"PBEsol": 14.1, "r²SCAN": 11.9, "HSE06": 77.1}, "run_times": ["single points of the ground state in VASP, in PBEsol, then r²SCAN, then HSE06, 2 runs (289 to 290 atoms): 5,301 to 7,065 s each on 32 vCPUs (AMD EPYC).", "single points with a core hole in VASP, in PBEsol, then r²SCAN, then HSE06, 21 runs (289 to 290 atoms): 3,864 to 10,759 s each on 32 vCPUs (AMD EPYC, Intel Xeon).", "single points with a core hole and no empty bands in VASP, from PBEsol's ground state, in PBEsol, then r²SCAN, 3 runs (289 atoms): 1,570 to 3,064 s each on 32 vCPUs (AMD EPYC, Intel Xeon)."]}